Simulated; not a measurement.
{"film": "amorphous In–Zn oxide (In:Zn = 1:5)", "defect": "an oxygen vacancy", "method": "Plane-wave PAW DFT in VASP 6.6.1, with the potentials In_d, Ga_d_GW, Zn, O and H, at 450 eV, in a periodic amorphous cell of about 72 metal atoms, made self-consistent at the one k-point (¼, ¼, ¼). Each run begins with a rough one in PBEsol, which in a charged cell gives a BRMIX warning, as it starts from neutral atoms. Every run is a single point at a structure that r²SCAN relaxed in our DFT code, in a cell that a learned potential had quenched. A defect's structure is a minimum from a search about one site. It needn't be the lowest there, nor its charge the stable one. The cell has one defect for about 100 O, and a uniform background cancels any charge. Its O are matched to the perfect film's by the least movement, which also names any vacant site, and a distance from the defect is from the nearest of that site and its H. r²SCAN and LAK are meta-GGAs, and HSE06 is a screened hybrid. A quadrupole coupling, as NMR sees it, is C_Q = eQV_zz/h, where V_zz is the largest principal value in size of the electric field gradient at the nucleus, with the atoms at rest and no spin. η is that tensor's asymmetry, from 0 to 1, and near 1 the sign of C_Q means little. Q is 2.85783 for ²H, −25.58 for ¹⁷O, 772 for ¹¹⁵In, 107 for ⁷¹Ga and 122 for ⁶⁷Zn, in mb (Pyykkö, Mol. Phys. 116, 1328, 2018), the last good to 8%. The cores are frozen, so their polarisation is left out. The atoms described are any H, any hydroxyl's O, the nearest metal to any H on metal and, where electrons are trapped, the nearby metal or pair of metals whose spheres gain most s electrons in r²SCAN. Beside an H, those must also match the metals that hold the electrons in our DFT code. If that leaves no O or no metal, the most changed one is added, which is that within 4 Å whose 1s level the defect moves most, up or down. In, Ga and Zn count as bonded to O within 2.65, 2.35 and 2.5 Å, and to H within 2.45, 2.2 and 2.25, and H to O within 1.3.", "film's_making": "The film is modelled by 6 cubic, periodic and stoichiometric cells of 150 atoms, with no surface and no hydrogen of their own. A learned potential cooled each from a melt, at 30 K/ps from 1,900 to 700 K, at no pressure. Most compositions were cooled more slowly, but those like this one then tend to crystallise. 2 more of this film's cells were dropped for beginning to crystallise. r²SCAN relaxed the cells to zero pressure, though a cube keeps a shear stress of about 1 GPa, and aged them: it put a vacancy (neutral, and +2) or a proton at each O, or a hydride beside each metal atom, relaxed, undid that and relaxed again, and kept any form that was over 0.04 eV lower with no O–O or metal–metal bond. A wider search can still find lower ones. A sputtered or ALD film isn't made so, and its structure may differ.", "known_errors": "Against PySCF's r²SCAN with all electrons in 11 small molecules, the gradients at In, Ga and Zn were on average 10 to 12% too small with the usual potentials, and 2 to 4% with semicore ones, which free the next s and p shells. With either they were about 4% too small at O, and 3% too large at H. In four cells of amorphous InGaZnO₄, semicore potentials raised In's by 10%, Ga's by 9% and Zn's by 4%. No value here is corrected for that. In five defects' cells with the usual potentials, a cutoff of 600 eV or four k-points moved an element's in r²SCAN by under 1% on average. No larger cell was tried, and no second code has repeated a film.", "lab_check": "Against seven measured couplings of Zn, Ga and O in crystalline oxides and hydroxides, r²SCAN's median miss was 20%, which misses our bar of 15%, LAK's 20% and HSE06's 18%. r²SCAN's were 20 to 26% too small at three Ga, 43% at the one Zn, and up to 17% too large at three O. With semicore potentials, which we tried afterwards, its median miss was 18%. We found none at In or H, or in a film.", "series": "Quadrupole couplings: oxygen vacancies in amorphous In–Zn oxide (In:Zn = 1:5)", "cell": {"name": "cell 3, site 88", "atoms_with_no_defect": "In12 Zn60 O78", "side_Å": 12.24, "film's_density_g/cm³": 5.92}, "charge": "+2", "metals_about_the_vacant_site_in_the_perfect_film": "Zn4", "atoms_within_4_Å_of_the_defect_or_described_below,_by_their_numbers_in_this_cell,_xyz_in_Å": "the vacant site: 0.00 0.00 0.00; O 126: 0.29 1.56 -0.28; Zn 55: -1.25 1.15 0.74; Zn 43: -0.22 0.20 -1.83; Zn 38: 1.89 0.78 0.59; Zn 24: 0.38 -2.23 -0.08; O 119: 1.93 -1.20 0.25; O 124: 0.39 -1.63 -2.08; O 125: -1.63 0.23 2.37; O 85: -2.22 0.13 -1.91; O 92: -1.58 -2.62 -0.48; Zn 21: -3.00 -1.32 -0.83; Zn 59: -0.65 -1.32 3.13; O 123: 3.23 1.02 -0.90; O 96: 0.47 1.50 -3.13; O 112: -2.91 2.13 0.68; O 129: 1.04 -2.11 2.86; O 76: 2.95 0.55 2.24; Zn 63: 1.04 3.52 -0.76; Zn 58: 2.42 1.20 -2.64; Zn 42: -3.17 -1.03 2.10; In 9: 2.96 -1.62 2.11; Zn 32: -0.85 -3.16 -2.30", "about_this_form": ["A wider search in r²SCAN has since found a lower form at this site and charge.", "The film doesn't go back once this defect is undone, so its changes include a lasting rearrangement."], "nuclei": [{"nucleus": "¹⁷O of atom 126", "is": "the most changed O within 4 Å", "neighbours_(and_how_many_O_each_metal_has)": "Zn at 1.89 Å (3 O), Zn at 1.98 Å (4 O), Zn at 2.13 Å (4 O), Zn at 2.15 Å (4 O)", "from_the_defect_Å": 1.61, "in_the_perfect_film": "Zn at 1.88 Å (4 O), Zn at 1.98 Å (4 O), Zn at 2.12 Å (4 O), In at 2.30 Å (6 O)", "moved_from_there_Å": 1.51, "in_the_perfect_film_in_r²SCAN": {"C_Q_MHz": 2.93, "η": 0.78}, "C_Q_MHz": {"r²SCAN": -2.65, "LAK": -2.54, "HSE06": -2.77}, "η": {"r²SCAN": 0.2, "LAK": 0.18, "HSE06": 0.2}}, {"nucleus": "⁶⁷Zn of atom 55", "is": "the most changed metal within 4 Å", "neighbours": "O at 1.89, 1.91 and 1.94 Å; nearest metal Zn at 2.71 Å", "from_the_defect_Å": 1.85, "in_the_perfect_film": "O at 1.88, 1.93, 2.06 and 2.12 Å; nearest metal Zn at 2.71 Å", "moved_from_there_Å": 0.21, "in_the_perfect_film_in_r²SCAN": {"C_Q_MHz": 39.1, "η": 0.81}, "C_Q_MHz": {"r²SCAN": 49.8, "LAK": 50.7, "HSE06": 50.8}, "η": {"r²SCAN": 0.34, "LAK": 0.33, "HSE06": 0.38}}], "other_atoms_within_4_Å": {"columns": "the atom (and its neighbours), its distance from the defect in Å, C_Q in MHz in the perfect film in r²SCAN, the same here in r²SCAN, LAK and HSE06, and η here in r²SCAN", "rows": ["Zn 43 (4 O) 1.85 12.3 16.3 16.8 16.8 0.69", "Zn 38 (4 O) 2.12 19.4 -16.9 -17.1 -17.7 0.28", "Zn 24 (4 O, was 5 O) 2.26 18.6 36.7 37.5 37.4 0.67", "O 119 (InZn3, was InZn4) 2.29 -2.11 -2.86 -2.80 -2.87 0.92", "O 124 (Zn4) 2.67 2.67 3.57 3.44 3.67 0.95", "O 125 (Zn4) 2.89 -3.23 -2.34 -2.18 -2.47 0.39", "O 85 (Zn4) 2.93 1.13 1.46 1.36 1.50 0.85", "O 92 (InZn3) 3.10 1.28 0.57 0.60 0.55 0.93", "Zn 21 (4 O) 3.38 19.3 19.0 19.5 19.2 0.29", "Zn 59 (4 O) 3.45 -25.7 -23.6 -23.9 -24.8 0.89", "O 123 (Zn4) 3.50 2.25 -2.24 -2.19 -2.26 0.42", "O 96 (InZn3) 3.51 -2.15 -3.38 -3.32 -3.39 0.67", "O 112 (InZn3) 3.67 -2.26 -2.46 -2.39 -2.48 0.85", "O 129 (In2Zn2) 3.70 -2.68 -2.46 -2.37 -2.51 0.55", "O 76 (InZn3) 3.74 1.66 1.47 1.43 1.46 0.48", "Zn 63 (4 O) 3.75 -25.7 11.0 11.3 11.2 0.74", "Zn 58 (4 O) 3.78 23.5 19.9 20.3 20.4 0.68", "Zn 42 (4 O) 3.94 20.7 25.0 25.4 25.2 0.07", "In 9 (6 O) 3.98 98 -69 -68 -74 0.90", "Zn 32 (4 O) 4.00 -9.5 14.0 14.4 14.2 0.82"]}, "run_times": ["r²SCAN ground state, with core levels and field gradients, in VASP, 2 runs (149 to 150 atoms): 365 to 383 s each on 16 vCPUs (AMD EPYC, Intel Xeon).", "LAK ground state, with core levels and field gradients, in VASP (149 atoms): 455 s on 16 vCPUs (AMD EPYC).", "HSE06 ground state, with core levels and field gradients, in VASP (149 atoms): 1,801 s on 16 vCPUs (Intel Xeon)."]}